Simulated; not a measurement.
{"formula": "Rb2Nb2P2S11", "space_group": "P2_1/m", "property": "electric field gradients and quadrupole couplings", "method": {"name": "r²SCAN+rVV10", "program": "dft", "known_error": "In our tests on 74 crystals, 83 quadrupole couplings of various elements lay typically 10% from the measured ones, and within 25% four times in five, though small ones can be far off."}, "notes": ["The gradients are for atoms at rest. Vzz is the tensor's principal value of largest size. A coupling is the size of eQVzz/h, for the isotope's tabulated quadrupole moment Q (Stone, IAEA, INDC(NDS)-0833, 2021). A site's number counts its element's sites in the structure's order.", "The remaining notes are on the crystal's structure and ground state.", "The gap in r²SCAN+rVV10 is typically 20 to 30% too narrow, by our tests."], "caution": "Some of these results are doubtful; see the notes after them.", "structure": {"cell": {"a": 6.738, "b": 7.045, "c": 18.313, "beta": 97.98}, "sites": [["Rb", "2e", 0.2272, 0.25, 0.0091], ["Rb", "2e", 0.255, 0.25, 0.4955], ["Nb", "4f", 0.2996, 0.0497, 0.7444], ["P", "2e", 0.6885, 0.25, 0.3955], ["P", "2e", 0.7965, 0.25, 0.1237], ["S", "2e", 0.0512, 0.25, 0.6839], ["S", "2e", 0.4392, 0.25, 0.8488], ["S", "2e", 0.5377, 0.25, 0.1759], ["S", "2e", 0.6127, 0.25, 0.7686], ["S", "2e", 0.7316, 0.25, 0.0139], ["S", "2e", 0.7742, 0.25, 0.5033], ["S", "2e", 0.9055, 0.25, 0.3264], ["S", "4f", 0.0448, 0.5157, 0.8364], ["S", "4f", 0.4887, 0.5204, 0.6396]], "relaxed_in": "r²SCAN+rVV10", "starting_structure": "a measured one from the Crystallography Open Database"}, "values": {"sites": {"Rb1": {"Vzz_1e21_V_per_m2": -2.87, "asymmetry": 0.64, "isotope": "87Rb", "quadrupole_coupling_size_MHz": 9.27, "highest_NQR_line_MHz": 4.94}, "Rb2": {"Vzz_1e21_V_per_m2": 2.29, "asymmetry": 0.96, "isotope": "87Rb", "quadrupole_coupling_size_MHz": 7.39, "highest_NQR_line_MHz": 4.22}, "Nb": {"Vzz_1e21_V_per_m2": 7.17, "asymmetry": 0.4, "Vzz_axis": "at 85° to its shortest bond (to S)", "isotope": "93Nb", "quadrupole_coupling_size_MHz": 55.5, "highest_NQR_line_MHz": 9.13}, "P1": {"Vzz_1e21_V_per_m2": -2.36, "asymmetry": 0.08}, "P2": {"Vzz_1e21_V_per_m2": 2.51, "asymmetry": 0.71}, "S1": {"Vzz_1e21_V_per_m2": 5.76, "asymmetry": 0.79, "isotope": "33S", "quadrupole_coupling_size_MHz": 9.67, "highest_NQR_line_MHz": 5.31}, "S2": {"Vzz_1e21_V_per_m2": 17.4, "asymmetry": 0.12, "isotope": "33S", "quadrupole_coupling_size_MHz": 29.2, "highest_NQR_line_MHz": 14.7}, "S3": {"Vzz_1e21_V_per_m2": 15.1, "asymmetry": 0.34, "isotope": "33S", "quadrupole_coupling_size_MHz": 25.4, "highest_NQR_line_MHz": 12.9}, "S4": {"Vzz_1e21_V_per_m2": 17.5, "asymmetry": 0.17, "isotope": "33S", "quadrupole_coupling_size_MHz": 29.3, "highest_NQR_line_MHz": 14.7}, "S5": {"Vzz_1e21_V_per_m2": 18.1, "asymmetry": 0.09, "isotope": "33S", "quadrupole_coupling_size_MHz": 30.3, "highest_NQR_line_MHz": 15.2}, "S6": {"Vzz_1e21_V_per_m2": 17.7, "asymmetry": 0.08, "isotope": "33S", "quadrupole_coupling_size_MHz": 29.6, "highest_NQR_line_MHz": 14.8}, "S7": {"Vzz_1e21_V_per_m2": 14.6, "asymmetry": 0.28, "isotope": "33S", "quadrupole_coupling_size_MHz": 24.6, "highest_NQR_line_MHz": 12.4}, "S8": {"Vzz_1e21_V_per_m2": 16.6, "asymmetry": 0.83, "isotope": "33S", "quadrupole_coupling_size_MHz": 27.8, "highest_NQR_line_MHz": 15.4}, "S9": {"Vzz_1e21_V_per_m2": 15.0, "asymmetry": 0.49, "isotope": "33S", "quadrupole_coupling_size_MHz": 25.2, "highest_NQR_line_MHz": 13.1}}}, "ground_state": {"method": "r²SCAN+rVV10", "program": "dft", "energy_above_hull_meV_per_atom": 0, "magnetic_order": "none"}, "notes_on_the_results": {"notes": ["By Löwdin's projections, Nb's d orbitals hold 3.96 electrons, and dxy + dx²−y² − (dxz + dyz)/2 − dz² is +0.46, with z along the axis of Vzz. These counts move charge from anions to cations, so they compare only between sites with like neighbours, and to about 0.03 electron. A positive imbalance makes Vzz more positive, but uneven p orbitals, which aren't counted, often outweigh it.", "Where the asymmetry is near 1, Vzz's sign and axis say little."]}, "run_times": {"this_property": ["r²SCAN+rVV10 single point with electric field gradients (34 atoms, 50 k-points): 22 s on 16 vCPUs (AMD EPYC).", "r²SCAN+rVV10 single point (34 atoms, 50 k-points): 46 s on 16 vCPUs (AMD EPYC).", "Together these used 18 vCPU-minutes."]}}